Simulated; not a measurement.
{"formula": "Nb2PtS6", "space_group": "C2/m", "property": "band gap", "method": {"name": "HSE06, without phonons or spin–orbit coupling, but for the values that name the coupling", "program": "dft", "known_error": "In our tests HSE06 closed several narrow gaps, of up to 0.3 eV, and an optical one of 0.75 eV. A zero can also be false where the real crystal has a lower symmetry."}, "notes": ["The calculation keeps the crystal's symmetry, so it could miss a gap that needs orbitals or charges to order, or atoms to pair."], "values": {"band_gap_eV": 0.0, "band_gap_with_spin_orbit_eV": 0.0}, "structure": {"cell": {"a": 11.921, "b": 3.279, "c": 9.964, "beta": 116.04}, "sites": [["Pt", "2a", 0, 0, 0], ["Nb", "4i", 0.317, 0, 0.7083], ["S", "4i", 0.0103, 0, 0.2397], ["S", "4i", 0.2171, 0, 0.1261], ["S", "4i", 0.3392, 0, 0.4587]], "relaxed_in": "r²SCAN+rVV10", "starting_structure": "a calculated one from the Open Quantum Materials Database"}, "ground_state": {"method": "r²SCAN+rVV10", "program": "dft", "energy_above_hull_meV_per_atom": 1, "band_gap_eV": 0.0, "band_gap_with_spin_orbit_eV": 0.0, "magnetic_order": "none"}, "notes_on_the_results": {"notes": ["The valence and conduction bands overlap, by at least 0.30 eV.", "When HSE06 is made self-consistent with spin–orbit coupling, any gap is still under 0.05 eV."]}, "run_times": {"this_property": ["HSE06 single point with band energies (9 atoms, 108 k-points, bands at 11 k-points): 23 s on 16 vCPUs (AMD EPYC).", "HSE06 single point (9 atoms, 108 k-points): 16 s on 16 vCPUs (AMD EPYC).", "HSE06+SOC single point with band energies (9 atoms, 108 k-points, bands at 3 k-points): 3.0 min on 16 vCPUs (AMD EPYC).", "Together these used 59 vCPU-minutes."]}}